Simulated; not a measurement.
{"material": "amorphous B₄₆Si₃₁Zr₂₃ oxide", "nominal_atomic_percent": {"B": 16.61, "O": 63.9, "Si": 11.19, "Zr": 8.3}, "how_its_cells_were_made": "The learned potential PET-MAD-S 1.6 cooled 6 melts of about 97 atoms (starting temperature 4100 to 4400 K) at 110 to 120 K/ps, with its pressure corrected to DFT's, to 45% of their starting temperature, and then to 300 K in a few ps. VASP, in r²SCAN+rVV10 without spin, then relaxed each glass's atoms and volume at 0 K. Springs kept the hot anions from pairing. So fast a quench leaves more disorder than a real glass has, and the composition may really crystallise or unmix.", "cells": 6, "density": {"method": "The volume that VASP's r²SCAN+rVV10 gave after the learned potential's quench.", "known_error": "It was 4% from the measured density (root mean square) in 45 oxide glasses and dense films.", "g_per_cm3": 2.89}, "thermal_conductivity": {"method": "Calculated by the harmonic theory of Allen and Feldman, in r²SCAN+rVV10 without spin, by our plane-wave PAW DFT code. That relaxed each cell's atoms again at its volume, to 0.003 eV/Å, and found its force constants by perturbation theory, at 500 eV and Γ. They were interpolated to 4×4×4 wavevectors, with the long-ranged forces of the Born charges. A mode's diffusivity sums its couplings to the others by the heat flux, and we gave that sum's delta function a Gaussian's standard deviation of 1.6 to 1.7 meV, which is four spacings of the lower half of the modes. The modes have Bose–Einstein statistics, and the structure is frozen at every temperature. Anharmonicity, the long free paths of sound waves, any electrons' heat and a film's interfaces are left out.", "known_error": "It usually reads low, and it failed its check on films. For about 55 bulk oxide glasses at room temperature, it gave a median 0.8 of the measured value, and 0.65 to 1.1 for eight in ten. About a quarter of those were measured as diffusivities, which we multiplied by our own heat capacities. For 19 oxide and nitride films the median was 0.8 too, but that range was 0.5 to 1.6, and it predicted the changes between one laboratory's films no better than assuming none. In–Zn and In–Ga–Zn oxides read 0.45 to 0.75, and no oxide of Hf or Zr could be checked. Other temperatures are nearly unchecked, and the cold values can be much lower still, as Si₃N₄'s was at 100 K.", "numerical_tests": "In tests on three to fourteen oxide cells each, other k-points, a higher cutoff or HSE06 moved the value at 300 K by under 2%. Twice the atoms moved Al₂O₃'s by 2%, and SiO₂'s by −1 ± 8%. VASP's force constants, with our own sum, agreed within 3% in two cells.", "cautions": ["Some of these results are doubtful; see the notes after them."], "at_300_k_w_per_m_k": 0.639, "its_standard_error_over_the_cells": 0.01, "by_cell_at_300_k_w_per_m_k": {"1": 0.644, "2": 0.591, "3": 0.671, "4": 0.629, "5": 0.635, "6": 0.666}, "thermal_diffusivity_at_300_k_mm2_per_s": 0.34, "by_temperature_w_per_m_k": {"100 K": 0.353, "150 K": 0.464, "200 K": 0.54, "250 K": 0.596, "300 K": 0.639, "400 K": 0.703, "500 K": 0.746, "600 K": 0.776}, "notes_on_the_results": {"cautions": ["In cells 2 and 3, some interpolated modes away from Γ are imaginary, and are left out."]}}, "minimum_thermal_conductivity": {"method": "Cahill and Pohl's formula, for comparison, with the speeds of sound from Voigt's averages of VASP's r²SCAN+rVV10 elastic constants. For those a learned potential proposed how the ions follow a strain.", "known_error": "For about 75 oxides and nitrides, the value at 300 K was a median 1.0 times the measured one, and 0.7 to 1.6 for eight in ten. Such cells' Young's moduli average about a fifth under the measured ones, so the speeds are probably a tenth low.", "longitudinal_and_transverse_speeds_km_per_s": [5.21, 3.01], "at_300_k_w_per_m_k": 1.0, "at_high_temperature_w_per_m_k": 1.1}, "thermodynamics": {"method": "Our harmonic sums over the same r²SCAN+rVV10 modes of our DFT code, at constant volume.", "known_error": "They weren't checked against measurements. They leave out anharmonicity, expansion, the glass transition and the configurational entropy.", "heat_capacity_j_per_g_k": {"100 K": 0.249, "150 K": 0.377, "200 K": 0.484, "250 K": 0.575, "300 K": 0.651, "400 K": 0.768, "500 K": 0.849, "600 K": 0.907}, "vibrational_entropy_at_300_k_j_per_k_and_mole_of_atoms": 14.8, "zero_point_energy_mev_per_atom": 106.0}, "vibrations": {"method": "Our sums over the same harmonic r²SCAN+rVV10 modes and Allen–Feldman diffusivities of our DFT code, with the cells pooled. A participation ratio is 1 where all atoms share a mode's energy equally.", "known_error": "They weren't checked against measurements. In four cells of various glasses, VASP's wavenumbers agreed within about 5 cm⁻¹ (root mean square). So small a cell describes the lowest band poorly, and overstates a localised mode's participation ratio.", "columns": ["per cent of the modes", "their mean diffusivity in mm²/s", "per cent of the conductivity at 300 K", "their mean participation ratio at Γ", "per cent of the infrared intensity at Γ, by the Born charges of every cell"], "by_wavenumber_per_cm": {"0 to 100": [6.7, 0.713, 23.5, 0.35, 0.2], "100 to 200": [13.3, 0.483, 30.5, 0.4, 1.1], "200 to 300": [12.1, 0.339, 18.1, 0.37, 2.8], "300 to 400": [10.5, 0.252, 10.5, 0.35, 4.7], "400 to 500": [9.2, 0.207, 6.5, 0.33, 5.8], "500 to 600": [7.2, 0.161, 3.4, 0.28, 4.5], "600 to 700": [8.5, 0.141, 2.7, 0.21, 6.5], "700 to 800": [5.8, 0.165, 1.8, 0.23, 4.7], "800 to 900": [3.9, 0.12, 0.7, 0.17, 5.2], "900 to 1000": [4.7, 0.129, 0.7, 0.14, 9.6], "1000 to 1100": [4.8, 0.148, 0.6, 0.13, 10.7], "1100 to 1200": [3.7, 0.138, 0.3, 0.11, 9.9], "1200 to 1300": [3.0, 0.174, 0.2, 0.11, 9.9], "1300 to 1400": [3.2, 0.243, 0.3, 0.1, 12.5], "1400 to 1500": [2.6, 0.294, 0.2, 0.08, 8.9], "1500 to 1600": [0.8, 0.242, 0.0, 0.06, 2.9]}}, "dielectric_response": {"method": "Perturbation theory in r²SCAN+rVV10 by our DFT code, on a shifted 2×2×2 mesh, with the ions' part from the harmonic modes at Γ. One soft mode can dominate that part in a cell, so these are medians over every cell.", "known_error": "These weren't themselves checked against measurements. In 356 oxide cells both constants were a median 2% above those of a method in VASP, whose static constant erred by about 25% against measured oxides. That one was 1.6 to 1.8 times too high for five of nine films with much La or Zr, and only 0.4 to 0.6 of the four highest measured constants, those of Nb₂O₅, SrTa₂O₆, LaLuO₃ and a bismuth borate.", "electronic_dielectric_constant": 2.7, "static_dielectric_constant": 6.65, "mean_born_charges_e": {"B": 2.38, "O": -1.82, "Si": 3.43, "Zr": 4.6}}, "run_times": ["r²SCAN+rVV10 relaxation, perturbation theory with a field and Allen–Feldman sums in our DFT code, 6 runs (97 atoms): 360 to 561 s each on 16 vCPUs (AMD EPYC)."]}